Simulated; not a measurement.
{"material": "amorphous Nb₂Sr₂O₇ on 4H-SiC", "family": "amorphous insulators on GaN and silicon carbide", "design": {"channel": "4H-SiC", "host": "Sr", "guest": "Nb", "share": 0.5, "nitrogen": 0}, "what": "one periodic stack of amorphous Nb₂Sr₂O₇ and 4H-SiC(0001), with two interfaces", "formula": "Nb16Sr16C120H24O68Si120", "method": "Quenched from the melt with the learned potential PET-MAD, and partly relaxed in r²SCAN with the channel's inner planes held. The barriers use this stack's line-up, HSE06 edges for the channel, and dielectric-dependent PBE0 edges for the vibrating glass. The channel is two mirrored halves, whose backs are capped with hydrogen and face each other across a gap.", "check_against_measurements": {"summary": "Barriers for holes were compared with 18 photoemission values from three groups, mostly of simple oxides on GaN. A change of insulator within one group's values was 0.63 eV off, against 1.03 eV for predicting no change, but among the metal oxides alone it was hardly better than predicting no change. Barriers for electrons failed the same check (1.6 eV off, no better than no change), and oxynitrides, the interface's own dipole and the other properties are unchecked.", "properties": {"barrier for holes": {"bar": "missed, with an error in a change of 0.63 eV, where 0.5 was allowed and predicting no change gives 1.03", "least_change_taken_as_resolved": "0.65 eV"}}, "failed": {"barrier for electrons": "an error in a change of 1.63 eV, against a bar of 0.50 and 1.60 for predicting no change"}}, "known_limit": "Against 12 measured cases on GaN and SiC, ten of this method's conduction edges were within about 0.8 eV, as often high as low. MgO's was about 3 eV too low, and that of an oxide of Al and Ti 1.5 eV too high. So a change in the barrier for electrons between insulators was no better than predicting none.", "caveats": ["By our own rule, a cell is partly crystallised if its cations' strongest Bragg peak is over half a perfect crystal's. Glassy ones have 0.15 to 0.4 of it, and some lie between.", "The hybrid's gaps of these glasses can miss those of real films by about 2 eV either way. Silica's is 9.9 eV against a measured 8.9 (Afanas'ev and Stesmans, 2000), and MgO's barriers on GaN are 2.3 eV for holes and 0.1 for electrons, against a measured 1.2 and 2.8 (Supardan and colleagues, 2019)."], "quench_ps": 13.8, "partly_crystallised": false, "strongest_bragg_peak_of_the_cations": 0.273, "barriers_ev": {"electrons": 1.331, "holes": 1.439}, "r2scan_gap_at_one_k_point_ev": 1.544, "largest_force_left_ev_angstrom": 0.105, "structure_from_learned_potential": {"lattice_angstrom": [[9.228, 5.328, 0.0], [-9.228, 5.328, 0.0], [0.0, 0.0, 47.342]], "sites_fractional": [["Si", 0.0032, 0.4996, 0.5781], ["Si", 0.1646, 0.8307, 0.5781], ["Si", 0.0004, 0.9977, 0.5784], ["Si", 0.1659, 0.3308, 0.5788], ["Si", 0.3343, 0.6687, 0.5781], ["Si", 0.3319, 0.1674, 0.579], ["Si", 0.4998, 0.5002, 0.5807], ["Si", 0.6648, 0.8316, 0.5778], ["Si", 0.5018, 0.0009, 0.5787], ["Si", 0.6644, 0.3311, 0.5788], ["Si", 0.8338, 0.6669, 0.5781], ["Si", 0.8343, 0.1692, 0.5784], ["C", 0.1672, 0.6666, 0.5649], ["C", 0.3333, 0.9998, 0.5666], ["C", 0.1657, 0.1656, 0.5653], ["C", 0.332, 0.4997, 0.5665], ["C", 0.4999, 0.8342, 0.5649], ["C", 0.4992, 0.3329, 0.566], ["C", 0.6667, 0.6661, 0.5656], ["C", 0.8336, 0.0004, 0.5663], ["C", 0.6669, 0.1665, 0.5652], ["C", 0.8336, 0.4984, 0.5664], ["C", 0.0002, 0.8327, 0.5647], ["C", 0.0012, 0.3329, 0.5651], ["Si", 0.1667, 0.6665, 0.5253], ["Si", 0.3334, 0.0002, 0.526], ["Si", 0.1666, 0.1667, 0.5256], ["Si", 0.3331, 0.4998, 0.5262], ["Si", 0.4998, 0.8335, 0.5254], ["Si", 0.4997, 0.3334, 0.5261], ["Si", 0.6664, 0.6663, 0.5258], ["Si", 0.8334, 0.0001, 0.5259], ["Si", 0.6665, 0.1666, 0.5255], ["Si", 0.8331, 0.4995, 0.5259], ["Si", 0.0, 0.8333, 0.5253], ["Si", 0.0004, 0.3333, 0.5255], ["C", 0.1667, 0.5, 0.5125], ["C", 0.3333, 0.8333, 0.5125], ["C", 0.1667, 1.0, 0.5125], ["C", 0.3333, 0.3333, 0.5125], ["C", 0.5, 0.6667, 0.5125], ["C", 0.5, 0.1667, 0.5125], ["C", 0.6667, 0.5, 0.5125], ["C", 0.8333, 0.8333, 0.5125], ["C", 0.6667, 1.0, 0.5125], ["C", 0.8333, 0.3333, 0.5125], ["C", 0.0, 0.6667, 0.5125], ["C", 0.0, 0.1667, 0.5125], ["Si", 0.1667, 0.5, 0.4725], ["Si", 0.3333, 0.8333, 0.4725], ["Si", 0.1667, 1.0, 0.4725], ["Si", 0.3333, 0.3333, 0.4725], ["Si", 0.5, 0.6667, 0.4725], ["Si", 0.5, 0.1667, 0.4725], ["Si", 0.6667, 0.5, 0.4725], ["Si", 0.8333, 0.8333, 0.4725], ["Si", 0.6667, 1.0, 0.4725], ["Si", 0.8333, 0.3333, 0.4725], ["Si", 0.0, 0.6667, 0.4725], ["Si", 0.0, 0.1667, 0.4725], ["C", 0.1667, 0.6667, 0.4592], ["C", 0.3333, 0.0, 0.4592], ["C", 0.1667, 0.1667, 0.4592], ["C", 0.3333, 0.5, 0.4592], ["C", 0.5, 0.8333, 0.4592], ["C", 0.5, 0.3333, 0.4592], ["C", 0.6667, 0.6667, 0.4592], ["C", 0.8333, 0.0, 0.4592], ["C", 0.6667, 0.1667, 0.4592], ["C", 0.8333, 0.5, 0.4592], ["C", 0.0, 0.8333, 0.4592], ["C", 0.0, 0.3333, 0.4592], ["Si", 0.1667, 0.6667, 0.4193], ["Si", 0.3333, 0.0, 0.4193], ["Si", 0.1667, 0.1667, 0.4193], ["Si", 0.3333, 0.5, 0.4193], ["Si", 0.5, 0.8333, 0.4193], ["Si", 0.5, 0.3333, 0.4193], ["Si", 0.6667, 0.6667, 0.4193], ["Si", 0.8333, 0.0, 0.4193], ["Si", 0.6667, 0.1667, 0.4193], ["Si", 0.8333, 0.5, 0.4193], ["Si", 0.0, 0.8333, 0.4193], ["Si", 0.0, 0.3333, 0.4193], ["C", 1.0, 0.5, 0.4061], ["C", 0.1667, 0.8333, 0.4061], ["C", 0.0, 0.0, 0.4061], ["C", 0.1667, 0.3333, 0.4061], ["C", 0.3333, 0.6667, 0.4061], ["C", 0.3333, 0.1667, 0.4061], ["C", 0.5, 0.5, 0.4061], ["C", 0.6667, 0.8333, 0.4061], ["C", 0.5, 1.0, 0.4061], ["C", 0.6667, 0.3333, 0.4061], ["C", 0.8333, 0.6667, 0.4061], ["C", 0.8333, 0.1667, 0.4061], ["Si", 1.0, 0.5, 0.3661], ["Si", 0.1667, 0.8333, 0.3661], ["Si", 0.0, 0.0, 0.3661], ["Si", 0.1667, 0.3333, 0.3661], ["Si", 0.3333, 0.6667, 0.3661], ["Si", 0.3333, 0.1667, 0.3661], ["Si", 0.5, 0.5, 0.3661], ["Si", 0.6667, 0.8333, 0.3661], ["Si", 0.5, 1.0, 0.3661], ["Si", 0.6667, 0.3333, 0.3661], ["Si", 0.8333, 0.6667, 0.3661], ["Si", 0.8333, 0.1667, 0.3661], ["C", 0.1667, 0.6667, 0.3528], ["C", 0.3333, 0.0, 0.3528], ["C", 0.1667, 0.1667, 0.3528], ["C", 0.3333, 0.5, 0.3528], ["C", 0.5, 0.8333, 0.3528], ["C", 0.5, 0.3333, 0.3528], ["C", 0.6667, 0.6667, 0.3528], ["C", 0.8333, 0.0, 0.3528], ["C", 0.6667, 0.1667, 0.3528], ["C", 0.8333, 0.5, 0.3528], ["C", 0.0, 0.8333, 0.3528], ["C", 0.0, 0.3333, 0.3528], ["H", 0.1667, 0.6667, 0.3302], ["H", 0.3333, 0.0, 0.3302], ["H", 0.1667, 0.1667, 0.3302], ["H", 0.3333, 0.5, 0.3302], ["H", 0.5, 0.8333, 0.3302], ["H", 0.5, 0.3333, 0.3302], ["H", 0.6667, 0.6667, 0.3302], ["H", 0.8333, 0.0, 0.3302], ["H", 0.6667, 0.1667, 0.3302], ["H", 0.8333, 0.5, 0.3302], ["H", 0.0, 0.8333, 0.3302], ["H", 0.0, 0.3333, 0.3302], ["Si", 0.0036, 0.5062, 0.998], ["Si", 0.167, 0.8363, 0.9959], ["Si", 0.0022, 0.0024, 0.9978], ["Si", 0.1673, 0.3378, 0.0088], ["Si", 0.3349, 0.674, 0.9993], ["Si", 0.3385, 0.1702, 0.0104], ["Si", 0.4902, 0.4934, 0.9975], ["Si", 0.6665, 0.8373, 0.9964], ["Si", 0.5057, 0.0112, 0.9996], ["Si", 0.6723, 0.3388, 0.0002], ["Si", 0.8305, 0.6691, 0.9966], ["Si", 0.8319, 0.1685, 0.9987], ["C", 0.1678, 0.6722, 0.0124], ["C", 0.3328, 0.0001, 0.0132], ["C", 0.1691, 0.1699, 0.0139], ["C", 0.3337, 0.5046, 0.014], ["C", 0.5025, 0.8406, 0.0123], ["C", 0.5043, 0.338, 0.0141], ["C", 0.6603, 0.6648, 0.0108], ["C", 0.8356, 0.0031, 0.0117], ["C", 0.6707, 0.1721, 0.014], ["C", 0.8368, 0.5055, 0.0125], ["C", 0.0008, 0.836, 0.0113], ["C", 0.9987, 0.3349, 0.0129], ["Si", 0.1661, 0.6683, 0.0523], ["Si", 0.3329, 0.9981, 0.0538], ["Si", 0.1659, 0.166, 0.0549], ["Si", 0.3346, 0.5024, 0.054], ["Si", 0.5011, 0.835, 0.0523], ["Si", 0.5024, 0.3356, 0.0542], ["Si", 0.6657, 0.6667, 0.0515], ["Si", 0.8327, 0.9992, 0.0521], ["Si", 0.6678, 0.1671, 0.0533], ["Si", 0.8347, 0.502, 0.0524], ["Si", 0.9992, 0.8325, 0.0517], ["Si", 0.9987, 0.3338, 0.0537], ["C", 0.1667, 0.5, 0.0664], ["C", 0.3333, 0.8333, 0.0664], ["C", 0.1667, 1.0, 0.0664], ["C", 0.3333, 0.3333, 0.0664], ["C", 0.5, 0.6667, 0.0664], ["C", 0.5, 0.1667, 0.0664], ["C", 0.6667, 0.5, 0.0664], ["C", 0.8333, 0.8333, 0.0664], ["C", 0.6667, 1.0, 0.0664], ["C", 0.8333, 0.3333, 0.0664], ["C", 0.0, 0.6667, 0.0664], ["C", 0.0, 0.1667, 0.0664], ["Si", 0.1667, 0.5, 0.1064], ["Si", 0.3333, 0.8333, 0.1064], ["Si", 0.1667, 1.0, 0.1064], ["Si", 0.3333, 0.3333, 0.1064], ["Si", 0.5, 0.6667, 0.1064], ["Si", 0.5, 0.1667, 0.1064], ["Si", 0.6667, 0.5, 0.1064], ["Si", 0.8333, 0.8333, 0.1064], ["Si", 0.6667, 1.0, 0.1064], ["Si", 0.8333, 0.3333, 0.1064], ["Si", 0.0, 0.6667, 0.1064], ["Si", 0.0, 0.1667, 0.1064], ["C", 0.1667, 0.6667, 0.1197], ["C", 0.3333, 0.0, 0.1197], ["C", 0.1667, 0.1667, 0.1197], ["C", 0.3333, 0.5, 0.1197], ["C", 0.5, 0.8333, 0.1197], ["C", 0.5, 0.3333, 0.1197], ["C", 0.6667, 0.6667, 0.1197], ["C", 0.8333, 0.0, 0.1197], ["C", 0.6667, 0.1667, 0.1197], ["C", 0.8333, 0.5, 0.1197], ["C", 0.0, 0.8333, 0.1197], ["C", 0.0, 0.3333, 0.1197], ["Si", 0.1667, 0.6667, 0.1596], ["Si", 0.3333, 0.0, 0.1596], ["Si", 0.1667, 0.1667, 0.1596], ["Si", 0.3333, 0.5, 0.1596], ["Si", 0.5, 0.8333, 0.1596], ["Si", 0.5, 0.3333, 0.1596], ["Si", 0.6667, 0.6667, 0.1596], ["Si", 0.8333, 0.0, 0.1596], ["Si", 0.6667, 0.1667, 0.1596], ["Si", 0.8333, 0.5, 0.1596], ["Si", 0.0, 0.8333, 0.1596], ["Si", 0.0, 0.3333, 0.1596], ["C", 1.0, 0.5, 0.1727], ["C", 0.1667, 0.8333, 0.1727], ["C", 0.0, 0.0, 0.1727], ["C", 0.1667, 0.3333, 0.1727], ["C", 0.3333, 0.6667, 0.1727], ["C", 0.3333, 0.1667, 0.1727], ["C", 0.5, 0.5, 0.1727], ["C", 0.6667, 0.8333, 0.1727], ["C", 0.5, 1.0, 0.1727], ["C", 0.6667, 0.3333, 0.1727], ["C", 0.8333, 0.6667, 0.1727], ["C", 0.8333, 0.1667, 0.1727], ["Si", 1.0, 0.5, 0.2127], ["Si", 0.1667, 0.8333, 0.2127], ["Si", 0.0, 0.0, 0.2127], ["Si", 0.1667, 0.3333, 0.2127], ["Si", 0.3333, 0.6667, 0.2127], ["Si", 0.3333, 0.1667, 0.2127], ["Si", 0.5, 0.5, 0.2127], ["Si", 0.6667, 0.8333, 0.2127], ["Si", 0.5, 1.0, 0.2127], ["Si", 0.6667, 0.3333, 0.2127], ["Si", 0.8333, 0.6667, 0.2127], ["Si", 0.8333, 0.1667, 0.2127], ["C", 0.1667, 0.6667, 0.2261], ["C", 0.3333, 0.0, 0.2261], ["C", 0.1667, 0.1667, 0.2261], ["C", 0.3333, 0.5, 0.2261], ["C", 0.5, 0.8333, 0.2261], ["C", 0.5, 0.3333, 0.2261], ["C", 0.6667, 0.6667, 0.2261], ["C", 0.8333, 0.0, 0.2261], ["C", 0.6667, 0.1667, 0.2261], ["C", 0.8333, 0.5, 0.2261], ["C", 0.0, 0.8333, 0.2261], ["C", 0.0, 0.3333, 0.2261], ["H", 0.1667, 0.6667, 0.2487], ["H", 0.3333, 0.0, 0.2487], ["H", 0.1667, 0.1667, 0.2487], ["H", 0.3333, 0.5, 0.2487], ["H", 0.5, 0.8333, 0.2487], ["H", 0.5, 0.3333, 0.2487], ["H", 0.6667, 0.6667, 0.2487], ["H", 0.8333, 0.0, 0.2487], ["H", 0.6667, 0.1667, 0.2487], ["H", 0.8333, 0.5, 0.2487], ["H", 0.0, 0.8333, 0.2487], ["H", 0.0, 0.3333, 0.2487], ["O", 0.4193, 0.0167, 0.8029], ["O", 0.0262, 0.1913, 0.6599], ["Nb", 0.2087, 0.2722, 0.8777], ["O", 0.4868, 0.7285, 0.8516], ["Sr", 0.42, 0.0503, 0.8543], ["O", 0.4349, 0.381, 0.8916], ["O", 0.6626, 0.0479, 0.9175], ["O", 0.8093, 0.1467, 0.7182], ["O", 0.6057, 0.4687, 0.7108], ["O", 0.6577, 0.3154, 0.6135], ["O", 0.3676, 0.1414, 0.7473], ["O", 0.1772, 0.8199, 0.7643], ["O", 0.337, 0.5795, 0.7219], ["O", 0.0258, 0.4111, 0.7585], ["Nb", 0.8713, 0.4018, 0.7849], ["O", 0.336, 0.808, 0.6591], ["O", 0.8307, 0.3087, 0.6596], ["O", 0.8154, 0.7883, 0.6609], ["Nb", 0.6437, 0.177, 0.6423], ["O", 0.8463, 0.6786, 0.6124], ["Nb", 0.1696, 0.6762, 0.641], ["O", 0.51, 0.699, 0.6676], ["O", 0.3178, 0.8173, 0.8805], ["Sr", 0.0977, 0.6534, 0.728], ["O", 0.006, 0.9883, 0.613], ["O", 0.3389, 0.6647, 0.9659], ["Nb", 0.9943, 0.325, 0.6417], ["O", 0.1094, 0.532, 0.8938], ["O", 0.3161, 0.1678, 0.6136], ["O", 0.4702, 0.8985, 0.7193], ["Sr", 0.8811, 0.032, 0.9275], ["Nb", 0.9502, 0.213, 0.745], ["O", 0.8536, 0.5159, 0.7473], ["O", 0.7937, 0.3489, 0.9122], ["O", 0.3294, 0.3068, 0.6677], ["O", 0.1678, 0.2288, 0.9171], ["Nb", 0.7573, 0.615, 0.734], ["O", 0.0075, 0.1887, 0.8701], ["O", 0.2503, 0.4463, 0.8571], ["O", 0.8785, 0.5421, 0.8077], ["Nb", 0.6751, 0.8757, 0.8586], ["Sr", 0.028, 0.1413, 0.8196], ["O", 0.4997, 0.5023, 0.614], ["Sr", 0.3457, 0.3428, 0.723], ["Sr", 0.9051, 0.775, 0.7989], ["O", 0.7382, 0.8471, 0.8928], ["Nb", 0.5186, 0.8284, 0.6405], ["O", 0.1503, 0.8121, 0.6127], ["O", 0.7408, 0.5602, 0.9005], ["O", 0.8403, 0.1899, 0.613], ["O", 0.1363, 0.0212, 0.7954], ["Sr", 0.6143, 0.6436, 0.9315], ["O", 0.3926, 0.6285, 0.9095], ["Nb", 0.4909, 0.7463, 0.709], ["O", 0.6466, 0.8302, 0.6124], ["O", 0.5089, 0.1917, 0.9174], ["O", 0.0139, 0.4981, 0.9645], ["Sr", 0.9029, 0.9668, 0.7001], ["O", 0.1498, 0.311, 0.6139], ["O", 0.5151, 0.0065, 0.6137], ["O", 0.8984, 0.2885, 0.8124], ["O", 0.1883, 0.8547, 0.962], ["O", 0.5097, 0.0427, 0.966], ["O", 0.799, 0.8955, 0.8284], ["O", 0.0281, 0.6977, 0.6601], ["O", 0.8869, 0.0786, 0.7733], ["Nb", 0.9679, 0.8237, 0.6406], ["O", 0.662, 0.0423, 0.8519], ["O", 0.3385, 0.6922, 0.6129], ["O", 0.2387, 0.1477, 0.8562], ["O", 0.7048, 0.243, 0.7703], ["O", 0.0262, 0.5008, 0.6127], ["Sr", 0.9602, 0.6184, 0.9281], ["O", 0.7099, 0.6618, 0.7674], ["Sr", 0.5918, 0.1781, 0.7225], ["Sr", 0.2932, 0.1376, 0.9447], ["O", 0.4445, 0.4485, 0.9649], ["O", 0.6309, 0.3053, 0.8595], ["O", 0.037, 0.036, 0.9649], ["O", 0.9262, 0.7613, 0.7175], ["Sr", 0.8807, 0.3258, 0.864], ["O", 0.0885, 0.1907, 0.7263], ["O", 0.826, 0.6689, 0.9629], ["O", 0.6413, 0.0018, 0.6587], ["O", 0.6668, 0.3356, 0.9664], ["Sr", 0.5995, 0.5051, 0.6577], ["O", 0.5415, 0.2058, 0.6678], ["O", 0.1187, 0.9988, 0.6612], ["O", 0.671, 0.8487, 0.9626], ["Nb", 0.6034, 0.3709, 0.893], ["Sr", 0.6632, 0.0377, 0.7988], ["Nb", 0.6822, 0.2016, 0.9378], ["O", 0.8283, 0.1827, 0.9643], ["Nb", 0.2815, 0.0065, 0.777], ["O", 0.667, 0.7719, 0.7193], ["Sr", 0.1898, 0.4505, 0.9399], ["Nb", 0.2991, 0.632, 0.8776], ["O", 0.1336, 0.5016, 0.6598], ["Sr", 0.4188, 0.8547, 0.9321], ["Nb", 0.2004, 0.1827, 0.6434]]}, "structure_after_r2scan": {"lattice_angstrom": [[9.228, 5.328, 0.0], [-9.228, 5.328, 0.0], [0.0, 0.0, 47.342]], "sites_fractional": [["Si", 0.003, 0.4983, 0.5783], ["Si", 0.1638, 0.8293, 0.5782], ["Si", 0.9997, 0.9965, 0.5786], ["Si", 0.1651, 0.3294, 0.5789], ["Si", 0.3338, 0.6674, 0.5782], ["Si", 0.3312, 0.1661, 0.579], ["Si", 0.499, 0.4988, 0.5809], ["Si", 0.6642, 0.8302, 0.5781], ["Si", 0.5011, 0.9993, 0.5787], ["Si", 0.6636, 0.3301, 0.5791], ["Si", 0.8325, 0.6653, 0.5781], ["Si", 0.8336, 0.1681, 0.5786], ["C", 0.1668, 0.6655, 0.565], ["C", 0.3326, 0.9985, 0.5667], ["C", 0.1651, 0.1644, 0.5654], ["C", 0.3315, 0.4985, 0.5666], ["C", 0.4995, 0.833, 0.565], ["C", 0.4986, 0.3319, 0.5661], ["C", 0.6658, 0.6649, 0.5656], ["C", 0.8329, 0.9993, 0.5665], ["C", 0.6662, 0.1656, 0.5654], ["C", 0.8332, 0.4972, 0.5665], ["C", 0.9995, 0.8315, 0.5648], ["C", 0.0005, 0.3318, 0.5652], ["Si", 0.1666, 0.6663, 0.5254], ["Si", 0.3333, 0.9999, 0.5261], ["Si", 0.1664, 0.1664, 0.5257], ["Si", 0.3329, 0.4995, 0.5262], ["Si", 0.4998, 0.8333, 0.5254], ["Si", 0.4997, 0.3332, 0.5262], ["Si", 0.6662, 0.6661, 0.5259], ["Si", 0.8333, 0.9999, 0.526], ["Si", 0.6664, 0.1664, 0.5257], ["Si", 0.8331, 0.4992, 0.526], ["Si", 0.9999, 0.8331, 0.5254], ["Si", 0.0003, 0.3331, 0.5255], ["C", 0.1667, 0.5, 0.5125], ["C", 0.3333, 0.8333, 0.5125], ["C", 0.1667, 1.0, 0.5125], ["C", 0.3333, 0.3333, 0.5125], ["C", 0.5, 0.6667, 0.5125], ["C", 0.5, 0.1667, 0.5125], ["C", 0.6667, 0.5, 0.5125], ["C", 0.8333, 0.8333, 0.5125], ["C", 0.6667, 1.0, 0.5125], ["C", 0.8333, 0.3333, 0.5125], ["C", 0.0, 0.6667, 0.5125], ["C", 0.0, 0.1667, 0.5125], ["Si", 0.1667, 0.5, 0.4725], ["Si", 0.3333, 0.8333, 0.4725], ["Si", 0.1667, 1.0, 0.4725], ["Si", 0.3333, 0.3333, 0.4725], ["Si", 0.5, 0.6667, 0.4725], ["Si", 0.5, 0.1667, 0.4725], ["Si", 0.6667, 0.5, 0.4725], ["Si", 0.8333, 0.8333, 0.4725], ["Si", 0.6667, 1.0, 0.4725], ["Si", 0.8333, 0.3333, 0.4725], ["Si", 0.0, 0.6667, 0.4725], ["Si", 0.0, 0.1667, 0.4725], ["C", 0.1667, 0.6667, 0.4592], ["C", 0.3333, 0.0, 0.4592], ["C", 0.1667, 0.1667, 0.4592], ["C", 0.3333, 0.5, 0.4592], ["C", 0.5, 0.8333, 0.4592], ["C", 0.5, 0.3333, 0.4592], ["C", 0.6667, 0.6667, 0.4592], ["C", 0.8333, 0.0, 0.4592], ["C", 0.6667, 0.1667, 0.4592], ["C", 0.8333, 0.5, 0.4592], ["C", 0.0, 0.8333, 0.4592], ["C", 0.0, 0.3333, 0.4592], ["Si", 0.1667, 0.6667, 0.4193], ["Si", 0.3333, 0.0, 0.4193], ["Si", 0.1667, 0.1667, 0.4193], ["Si", 0.3333, 0.5, 0.4193], ["Si", 0.5, 0.8333, 0.4193], ["Si", 0.5, 0.3333, 0.4193], ["Si", 0.6667, 0.6667, 0.4193], ["Si", 0.8333, 0.0, 0.4193], ["Si", 0.6667, 0.1667, 0.4193], ["Si", 0.8333, 0.5, 0.4193], ["Si", 0.0, 0.8333, 0.4193], ["Si", 0.0, 0.3333, 0.4193], ["C", 1.0, 0.5, 0.4061], ["C", 0.1667, 0.8333, 0.4061], ["C", 0.0, 0.0, 0.4061], ["C", 0.1667, 0.3333, 0.4061], ["C", 0.3333, 0.6667, 0.4061], ["C", 0.3333, 0.1667, 0.4061], ["C", 0.5, 0.5, 0.4061], ["C", 0.6667, 0.8333, 0.4061], ["C", 0.5, 1.0, 0.4061], ["C", 0.6667, 0.3333, 0.4061], ["C", 0.8333, 0.6667, 0.4061], ["C", 0.8333, 0.1667, 0.4061], ["Si", 1.0, 0.5, 0.3661], ["Si", 0.1667, 0.8333, 0.3661], ["Si", 0.0, 0.0, 0.3661], ["Si", 0.1667, 0.3333, 0.3661], ["Si", 0.3333, 0.6667, 0.3661], ["Si", 0.3333, 0.1667, 0.3661], ["Si", 0.5, 0.5, 0.3661], ["Si", 0.6667, 0.8333, 0.3661], ["Si", 0.5, 1.0, 0.3661], ["Si", 0.6667, 0.3333, 0.3661], ["Si", 0.8333, 0.6667, 0.3661], ["Si", 0.8333, 0.1667, 0.3661], ["C", 0.1667, 0.6667, 0.3528], ["C", 0.3333, 0.0, 0.3528], ["C", 0.1667, 0.1667, 0.3528], ["C", 0.3333, 0.5, 0.3528], ["C", 0.5, 0.8333, 0.3528], ["C", 0.5, 0.3333, 0.3528], ["C", 0.6667, 0.6667, 0.3528], ["C", 0.8333, 0.0, 0.3528], ["C", 0.6667, 0.1667, 0.3528], ["C", 0.8333, 0.5, 0.3528], ["C", 0.0, 0.8333, 0.3528], ["C", 0.0, 0.3333, 0.3528], ["H", 0.1667, 0.6667, 0.3302], ["H", 0.3333, 0.0, 0.3302], ["H", 0.1667, 0.1667, 0.3302], ["H", 0.3333, 0.5, 0.3302], ["H", 0.5, 0.8333, 0.3302], ["H", 0.5, 0.3333, 0.3302], ["H", 0.6667, 0.6667, 0.3302], ["H", 0.8333, 0.0, 0.3302], ["H", 0.6667, 0.1667, 0.3302], ["H", 0.8333, 0.5, 0.3302], ["H", 0.0, 0.8333, 0.3302], ["H", 0.0, 0.3333, 0.3302], ["Si", 0.002, 0.5043, 0.9984], ["Si", 0.1646, 0.8336, 0.9965], ["Si", 0.0018, 0.0014, 0.9984], ["Si", 0.1671, 0.3357, 0.0089], ["Si", 0.3337, 0.672, 0.9991], ["Si", 0.3376, 0.167, 0.0101], ["Si", 0.4881, 0.4902, 0.9981], ["Si", 0.6666, 0.8339, 0.9973], ["Si", 0.5043, 0.0056, 0.0003], ["Si", 0.6708, 0.3349, 0.9996], ["Si", 0.8285, 0.6662, 0.9967], ["Si", 0.83, 0.1649, 0.9989], ["C", 0.1667, 0.6698, 0.0126], ["C", 0.3319, 0.9978, 0.0134], ["C", 0.1689, 0.168, 0.0146], ["C", 0.3325, 0.503, 0.014], ["C", 0.5016, 0.8367, 0.0127], ["C", 0.5032, 0.3348, 0.0139], ["C", 0.6593, 0.6617, 0.0112], ["C", 0.8349, 0.0012, 0.0122], ["C", 0.6693, 0.1694, 0.0141], ["C", 0.8348, 0.5026, 0.0124], ["C", 0.9986, 0.8337, 0.0115], ["C", 0.998, 0.3325, 0.0127], ["Si", 0.1659, 0.6679, 0.0522], ["Si", 0.3328, 0.998, 0.0539], ["Si", 0.1659, 0.1658, 0.0552], ["Si", 0.3342, 0.5022, 0.054], ["Si", 0.5009, 0.8343, 0.0523], ["Si", 0.5024, 0.3349, 0.0541], ["Si", 0.6653, 0.6658, 0.0516], ["Si", 0.8324, 0.9988, 0.0521], ["Si", 0.6677, 0.1667, 0.0531], ["Si", 0.8343, 0.5014, 0.0521], ["Si", 0.9984, 0.8318, 0.0517], ["Si", 0.9987, 0.3335, 0.0536], ["C", 0.1667, 0.5, 0.0664], ["C", 0.3333, 0.8333, 0.0664], ["C", 0.1667, 1.0, 0.0664], ["C", 0.3333, 0.3333, 0.0664], ["C", 0.5, 0.6667, 0.0664], ["C", 0.5, 0.1667, 0.0664], ["C", 0.6667, 0.5, 0.0664], ["C", 0.8333, 0.8333, 0.0664], ["C", 0.6667, 1.0, 0.0664], ["C", 0.8333, 0.3333, 0.0664], ["C", 0.0, 0.6667, 0.0664], ["C", 0.0, 0.1667, 0.0664], ["Si", 0.1667, 0.5, 0.1064], ["Si", 0.3333, 0.8333, 0.1064], ["Si", 0.1667, 1.0, 0.1064], ["Si", 0.3333, 0.3333, 0.1064], ["Si", 0.5, 0.6667, 0.1064], ["Si", 0.5, 0.1667, 0.1064], ["Si", 0.6667, 0.5, 0.1064], ["Si", 0.8333, 0.8333, 0.1064], ["Si", 0.6667, 1.0, 0.1064], ["Si", 0.8333, 0.3333, 0.1064], ["Si", 0.0, 0.6667, 0.1064], ["Si", 0.0, 0.1667, 0.1064], ["C", 0.1667, 0.6667, 0.1197], ["C", 0.3333, 0.0, 0.1197], ["C", 0.1667, 0.1667, 0.1197], ["C", 0.3333, 0.5, 0.1197], ["C", 0.5, 0.8333, 0.1197], ["C", 0.5, 0.3333, 0.1197], ["C", 0.6667, 0.6667, 0.1197], ["C", 0.8333, 0.0, 0.1197], ["C", 0.6667, 0.1667, 0.1197], ["C", 0.8333, 0.5, 0.1197], ["C", 0.0, 0.8333, 0.1197], ["C", 0.0, 0.3333, 0.1197], ["Si", 0.1667, 0.6667, 0.1596], ["Si", 0.3333, 0.0, 0.1596], ["Si", 0.1667, 0.1667, 0.1596], ["Si", 0.3333, 0.5, 0.1596], ["Si", 0.5, 0.8333, 0.1596], ["Si", 0.5, 0.3333, 0.1596], ["Si", 0.6667, 0.6667, 0.1596], ["Si", 0.8333, 0.0, 0.1596], ["Si", 0.6667, 0.1667, 0.1596], ["Si", 0.8333, 0.5, 0.1596], ["Si", 0.0, 0.8333, 0.1596], ["Si", 0.0, 0.3333, 0.1596], ["C", 1.0, 0.5, 0.1727], ["C", 0.1667, 0.8333, 0.1727], ["C", 0.0, 0.0, 0.1727], ["C", 0.1667, 0.3333, 0.1727], ["C", 0.3333, 0.6667, 0.1727], ["C", 0.3333, 0.1667, 0.1727], ["C", 0.5, 0.5, 0.1727], ["C", 0.6667, 0.8333, 0.1727], ["C", 0.5, 1.0, 0.1727], ["C", 0.6667, 0.3333, 0.1727], ["C", 0.8333, 0.6667, 0.1727], ["C", 0.8333, 0.1667, 0.1727], ["Si", 1.0, 0.5, 0.2127], ["Si", 0.1667, 0.8333, 0.2127], ["Si", 0.0, 0.0, 0.2127], ["Si", 0.1667, 0.3333, 0.2127], ["Si", 0.3333, 0.6667, 0.2127], ["Si", 0.3333, 0.1667, 0.2127], ["Si", 0.5, 0.5, 0.2127], ["Si", 0.6667, 0.8333, 0.2127], ["Si", 0.5, 1.0, 0.2127], ["Si", 0.6667, 0.3333, 0.2127], ["Si", 0.8333, 0.6667, 0.2127], ["Si", 0.8333, 0.1667, 0.2127], ["C", 0.1667, 0.6667, 0.2261], ["C", 0.3333, 0.0, 0.2261], ["C", 0.1667, 0.1667, 0.2261], ["C", 0.3333, 0.5, 0.2261], ["C", 0.5, 0.8333, 0.2261], ["C", 0.5, 0.3333, 0.2261], ["C", 0.6667, 0.6667, 0.2261], ["C", 0.8333, 0.0, 0.2261], ["C", 0.6667, 0.1667, 0.2261], ["C", 0.8333, 0.5, 0.2261], ["C", 0.0, 0.8333, 0.2261], ["C", 0.0, 0.3333, 0.2261], ["H", 0.1667, 0.6667, 0.2487], ["H", 0.3333, 0.0, 0.2487], ["H", 0.1667, 0.1667, 0.2487], ["H", 0.3333, 0.5, 0.2487], ["H", 0.5, 0.8333, 0.2487], ["H", 0.5, 0.3333, 0.2487], ["H", 0.6667, 0.6667, 0.2487], ["H", 0.8333, 0.0, 0.2487], ["H", 0.6667, 0.1667, 0.2487], ["H", 0.8333, 0.5, 0.2487], ["H", 0.0, 0.8333, 0.2487], ["H", 0.0, 0.3333, 0.2487], ["O", 0.4097, 0.9795, 0.8005], ["O", 0.0274, 0.191, 0.6603], ["Nb", 0.181, 0.253, 0.877], ["O", 0.4778, 0.7091, 0.8532], ["Sr", 0.3931, 0.0286, 0.8498], ["O", 0.3995, 0.3381, 0.8979], ["O", 0.6448, 0.0215, 0.9187], ["O", 0.8099, 0.117, 0.7172], ["O", 0.6069, 0.4408, 0.7103], ["O", 0.6562, 0.3151, 0.6139], ["O", 0.3564, 0.1017, 0.746], ["O", 0.1794, 0.777, 0.7617], ["O", 0.3419, 0.5496, 0.7218], ["O", 0.0184, 0.3764, 0.759], ["Nb", 0.8561, 0.363, 0.7837], ["O", 0.3363, 0.8046, 0.6593], ["O", 0.8292, 0.3042, 0.66], ["O", 0.8181, 0.7811, 0.6615], ["Nb", 0.644, 0.1725, 0.6416], ["O", 0.8423, 0.6739, 0.6125], ["Nb", 0.1701, 0.6732, 0.6409], ["O", 0.5131, 0.6938, 0.6675], ["O", 0.2959, 0.8028, 0.8769], ["Sr", 0.0902, 0.6074, 0.7262], ["O", 0.0054, 0.9867, 0.6133], ["O", 0.3375, 0.663, 0.9657], ["Nb", 0.9942, 0.3227, 0.6418], ["O", 0.0972, 0.5211, 0.8948], ["O", 0.3155, 0.1648, 0.6137], ["O", 0.4791, 0.8686, 0.7213], ["Sr", 0.8703, 0.0143, 0.9295], ["Nb", 0.9454, 0.1802, 0.7449], ["O", 0.8491, 0.4826, 0.7483], ["O", 0.7669, 0.3216, 0.9106], ["O", 0.3281, 0.2994, 0.6673], ["O", 0.1283, 0.2183, 0.9163], ["Nb", 0.7534, 0.5832, 0.7343], ["O", 0.9869, 0.1713, 0.8661], ["O", 0.2425, 0.4337, 0.8587], ["O", 0.8572, 0.4893, 0.8103], ["Nb", 0.6657, 0.8582, 0.8587], ["Sr", 0.0166, 0.0998, 0.818], ["O", 0.4974, 0.4999, 0.6142], ["Sr", 0.3466, 0.3114, 0.722], ["Sr", 0.8812, 0.7245, 0.8024], ["O", 0.7355, 0.8359, 0.8927], ["Nb", 0.5189, 0.8248, 0.6408], ["O", 0.1485, 0.8096, 0.6129], ["O", 0.7049, 0.5306, 0.9015], ["O", 0.8387, 0.1878, 0.6133], ["O", 0.123, 0.9664, 0.7961], ["Sr", 0.5971, 0.6389, 0.9316], ["O", 0.3794, 0.6313, 0.9099], ["Nb", 0.4967, 0.7174, 0.7095], ["O", 0.6468, 0.8274, 0.6127], ["O", 0.4879, 0.161, 0.9196], ["O", 0.0082, 0.4942, 0.9648], ["Sr", 0.9136, 0.9362, 0.7028], ["O", 0.1477, 0.3085, 0.6141], ["O", 0.514, 0.0027, 0.6138], ["O", 0.8828, 0.2437, 0.8099], ["O", 0.185, 0.8506, 0.9628], ["O", 0.5085, 0.0286, 0.9667], ["O", 0.783, 0.8652, 0.8282], ["O", 0.0281, 0.6948, 0.66], ["O", 0.8769, 0.0364, 0.7716], ["Nb", 0.9682, 0.8192, 0.6399], ["O", 0.6484, 0.0215, 0.8509], ["O", 0.3374, 0.6894, 0.6131], ["O", 0.2182, 0.1294, 0.8562], ["O", 0.6922, 0.2046, 0.7687], ["O", 0.0266, 0.4983, 0.613], ["Sr", 0.9241, 0.5828, 0.9276], ["O", 0.6998, 0.6185, 0.7683], ["Sr", 0.5853, 0.1393, 0.7205], ["Sr", 0.2931, 0.1753, 0.9431], ["O", 0.4367, 0.4405, 0.9656], ["O", 0.5942, 0.2787, 0.8598], ["O", 0.0417, 0.0432, 0.9659], ["O", 0.9271, 0.7275, 0.719], ["Sr", 0.8446, 0.2932, 0.8593], ["O", 0.0913, 0.1644, 0.728], ["O", 0.8199, 0.6632, 0.9629], ["O", 0.6397, 0.9979, 0.659], ["O", 0.6628, 0.3273, 0.9656], ["Sr", 0.6023, 0.491, 0.6561], ["O", 0.5381, 0.1947, 0.6674], ["O", 0.1172, 0.9939, 0.6616], ["O", 0.6762, 0.8423, 0.9637], ["Nb", 0.5756, 0.3387, 0.8946], ["Sr", 0.6509, 0.997, 0.7965], ["Nb", 0.6674, 0.1767, 0.9383], ["O", 0.8228, 0.1748, 0.9643], ["Nb", 0.2689, 0.9619, 0.7748], ["O", 0.6711, 0.7373, 0.72], ["Sr", 0.1758, 0.449, 0.939], ["Nb", 0.2845, 0.6218, 0.8774], ["O", 0.1309, 0.4993, 0.661], ["Sr", 0.3772, 0.8502, 0.9316], ["Nb", 0.1971, 0.1766, 0.6431]]}, "definitions": "The barrier for holes is the channel's valence edge less the insulator's, and that for electrons is the insulator's conduction edge less the channel's. By our own rule, the glass's valence edge passes over one filled level for every 20 anions, which in oxides usually puts it 0.2 to 0.7 eV under the highest, and with nitrogen can put it further. Its conduction edge passes over up to as many empty levels that are spread over fewer than ten atoms.", "run_times": ["r²SCAN and HSE06 on the channel's crystal (8 atoms): 8 s on 16 vCPUs (Intel Xeon).", "melt, quench and vibrations of the glass with PET-MAD, 6 runs (99 atoms): 1,498 to 3,215 s each on 4 vCPUs (AMD EPYC).", "r²SCAN relaxation of the glass in the DFT code, 6 runs (99 atoms): 225 to 737 s each on 16 vCPUs (AMD EPYC, Intel Xeon).", "levels of the glass in the DFT code, once with HSE06 and twice with dielectric-dependent PBE0, 6 runs (99 atoms): 317 to 440 s each on 16 vCPUs (AMD EPYC, Intel Xeon).", "melt and quench of the insulator on the channel with PET-MAD, 10 runs (268 atoms): 671 to 1,529 s each on 16 vCPUs (AMD EPYC, Intel Xeon).", "r²SCAN relaxation of the stack in the DFT code, 10 runs (364 atoms): 271 to 565 s each on 16 vCPUs (AMD EPYC, Intel Xeon)."]}